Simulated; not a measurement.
{"formula": "SrPd2Ag4", "space_group": "I4/mmm", "property": "plasma frequency and Fermi velocity", "method": {"name": "r²SCAN", "program": "The DFT code and BoltzTraP2 26.3.1", "known_error": "In our tests on 28 metals, its plasma frequencies missed the measured ones by 13% in the median and were mostly too high, most of all in the magnets Fe and FeSn, at 1.7 and 2.6 times the measured."}, "notes": ["BoltzTraP2 interpolated the bands from 405 irreducible k-points. The sums over the Fermi surface are at 300 K, without spin–orbit coupling. The plasma frequency is Drude's, unscreened. All electrons are taken to have one mean free path λ, which isn't calculated. Correlations that make electrons heavier are left out."], "structure": {"cell": {"a": 7.012, "c": 5.461}, "sites": [["Sr", "2a", 0, 0, 0], ["Pd", "4d", 0, 0.5, 0.25], ["Ag", "8h", 0.3033, 0.3033, 0]], "relaxed_in": "r²SCAN", "starting_structure": "a calculated one from the Alexandria database"}, "values": {"plasma_frequency_eV": 4.47, "rms_fermi_velocity_1e5_m_per_s": 6.85, "resistivity_times_mean_free_path_1e-16_ohm_m2": 17.7, "lowest_plasma_frequency_eV": 3.86, "highest_plasma_frequency_eV": 4.74, "resistivity_times_mean_free_path_along_best_axis_1e-16_ohm_m2": 15.4, "resistivity_times_mean_free_path_along_worst_axis_1e-16_ohm_m2": 24.8}, "ground_state": {"method": "r²SCAN", "program": "dft", "energy_above_hull_meV_per_atom": 60, "magnetic_order": "none"}, "notes_on_the_results": {"notes": ["The plasma frequency is 4.74 eV in the ab plane and 3.86 along c, with a root mean square of 4.47. On their own k-mesh, these sums have 0.31 states per eV and atom at the Fermi level.", "The resistivity times λ is 15.4 × 10⁻¹⁶ Ω m² in the ab plane and 24.8 along c, with a harmonic mean of 17.7."]}, "run_times": {"this_property": ["r²SCAN single point with band energies, 2 runs (7 atoms, 7×7×7 k-mesh): 15 s (bands at 75 k-points) and 23 s (bands at 150 k-points) on 4 vCPUs (AMD EPYC).", "r²SCAN single point with band energies, 3 runs (7 atoms, 7×7×7 k-mesh): from 8 s (bands at 405 k-points) to 15 s (bands at 320 k-points) on 16 vCPUs (AMD EPYC), summing to 37 s.", "BoltzTraP2, band interpolation and Boltzmann transport, 3 runs (7 atoms, 5 bands): from 10 s (405 irreducible k-points) to 13 s (75 irreducible k-points) on 4 vCPUs (AMD EPYC), summing to 34 s.", "Together these used 15 vCPU-minutes."]}}